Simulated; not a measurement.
{"formula": "EuF2", "space_group": "Fm-3m", "property": "relaxed structure and ground state", "method": {"name": "rev-vdW-DF2", "program": "VASP 6.6.1", "in_general": "The crystal is relaxed with density functional theory in VASP, a plane-wave PAW code, using rev-vdW-DF2, a nonlocal van der Waals functional, with spin. DFT starts from a learned potential's guess (PET-MAD or PET-OMat) where that lies near the starting structure, and from the starting structure too where the guess goes far. A few collinear magnetic orders are tried wherever a moment survives, and the relaxation keeps the starting symmetry unless such an order lowers it. All this is at 0 K, for perfectly ordered crystals, without zero-point energy, spin–orbit coupling or a Hubbard U. VASP gives the energies, forces and stresses, and our own optimiser moves the atoms and the cell, with the stress corrected for the finite cutoff.", "caveats": ["The ground state's runs didn't search the filling of the open d or f shell, so a state of lower energy, perhaps with a gap, may have been missed."]}, "caution": "Some of these results are doubtful; see the notes after them.", "structure": {"cell": {"a": 5.817}, "sites": [["Eu", "4a", 0, 0, 0], ["F", "8c", 0.25, 0.25, 0.25]], "relaxed_in": "rev-vdW-DF2", "starting_structure": "a measured one from the Crystallography Open Database", "before_relaxation": {"space_group": "Fm-3m", "cell": {"a": 5.796}, "sites": [["Eu", "4a", 0, 0, 0], ["F", "8c", 0.25, 0.25, 0.25]]}}, "values": {"volume_Å3_per_atom": 16.4, "density_g_per_cm3": 6.41, "formation_energy_eV_per_atom": -3.893, "band_gap_eV": 0.0, "magnetic_order": "ferromagnetic", "net_spin_moment_μB_per_formula_unit": 7.0, "largest_atomic_spin_moment_μB": 6.71}, "measured": ["Measured at an unlisted temperature: a = 5.796 Å (Naturwissenschaften 26, 495, 1938; COD 1010395). Cells that old were often given in kX units, and so may be 0.2% too short. The relaxed volume is 1.1% larger."], "notes_on_the_results": {"notes": ["Relaxed EuF₂: space group Fm-3m, 3 atoms in the primitive cell, 16.40 Å³ per atom, 6.41 g/cm³", "Neighbours: Eu has 8 F at 2.52 Å [EuF₈ cube]. F has 4 Eu at 2.52 Å.", "Formation energy: −3.893 eV per atom, from bcc Eu (space group Im-3m, antiferromagnetic in rev-vdW-DF2) and F₂ molecules.", "Magnetism: undecided, since the lowest states are too close to rank with confidence. One has opposed spins and no net moment, and the results here are for another, which is ferromagnetic, with a net moment of 7.00 μB per formula unit (μ₀M = 1.658 T). The moments within atomic spheres, whose radii are about 0.4 of each atom's shortest bond and so grow with it, are Eu 6.71 μB.", "This is the lowest state found from 12 collinear starts. On the structure relaxed from parallel spins, rougher runs with fewer k-points give the states these energies in meV per Eu, by the share of Eu–Eu pairs that are opposed: parallel, 0; 2/3 at 4.11 Å and 1/3 at 5.82 Å, +1.7; 2/3 at 4.11 Å and none at 5.82 Å, +2.8; half at 4.11 Å and all at 5.82 Å, +4.3. With the full k-points, and relaxed only where that promised a gain, the best other state lies 4.8 meV per Eu higher.", "Band gap (rev-vdW-DF2): none, as the valence and conduction bands overlap, by at least 0.09 eV. The density of states at the Fermi level, averaged over about 0.1 eV, is 0.27 per eV per atom. Its spin polarisation is 95%, in favour of the majority spin. It isn't a half-metal: the minority spin has a gap of 6.89 eV, but the Fermi level lies 0.11 eV above it. But rev-vdW-DF2 puts europium's filled 4f states too high, which often closes a gap, and makes what is said of the two spins unreliable. The electrons here nearly fill whole bands, so the real crystal may well be a semiconductor."], "on_the_method": {"caveats": ["The density of states at the Fermi level, averaged over about 0.1 eV, is 0.27 per eV per atom. Its spin polarisation is 95%, in favour of the majority spin. It isn't a half-metal: the minority spin has a gap of 6.89 eV, but the Fermi level lies 0.11 eV above it. But rev-vdW-DF2 puts europium's filled 4f states too high, which often closes a gap, and makes what is said of the two spins unreliable."]}}, "run_times": {"this_calculation": ["VASP, rev-vdW-DF2 single point, 18 runs (spin-polarised): from 20 s (3 atoms, 5×5×5 k-mesh, light settings) to 9.4 min (12 atoms, 864 k-points) on 16 vCPUs, summing to 26 min.", "The learned potential PET-OMat, finite-difference Hessian to precondition DFT's relaxation, 3 runs (3 atoms): 10 to 11 s each on 4 vCPUs (Intel Xeon), summing to 32 s.", "VASP, rev-vdW-DF2 relaxation, 3 runs (3 atoms, spin-polarised): from 1.7 min (7×7×7 k-mesh, 5 steps) to 2.3 min (13×13×13 k-mesh, 3 steps) on 16 vCPUs, summing to 6.0 min.", "VASP, rev-vdW-DF2 single point with band energies (3 atoms, 3,456 k-points, bands at 361 k-points, spin-polarised): 2.2 min on 16 vCPUs (Intel Xeon).", "Together these used 9.3 vCPU-hours."]}}